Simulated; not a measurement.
{"formula": "La4PdSn3", "space_group": "Pmm2", "property": "band gap", "method": {"name": "HSE06, without phonons or spin–orbit coupling", "program": "dft", "known_error": "In our tests HSE06 closed several narrow gaps, of up to 0.3 eV, and an optical one of 0.75 eV. A zero can also be false where the real crystal has a lower symmetry."}, "caution": "The crystal's structure or ground state is in some doubt; see the notes after the results.", "structure": {"cell": {"a": 4.563, "b": 4.6, "c": 11.78}, "sites": [["La", "1a", 0, 0, 0], ["La", "1b", 0, 0.5, 0.4718], ["La", "1c", 0.5, 0, 0.7065], ["La", "1d", 0.5, 0.5, 0.2139], ["Pd", "1a", 0, 0, 0.2681], ["Sn", "1b", 0, 0.5, 0.7606], ["Sn", "1c", 0.5, 0, 0.4227], ["Sn", "1d", 0.5, 0.5, 0.9335]], "relaxed_in": "r²SCAN", "starting_structure": "a calculated one from the Alexandria database"}, "values": {"band_gap_eV": 0.0}, "ground_state": {"method": "r²SCAN", "program": "dft", "energy_above_hull_meV_per_atom": 91, "band_gap_eV": 0.0, "band_gap_with_spin_orbit_eV": 0.0, "magnetic_order": "ferrimagnetic", "kind_of_order_is_decided_in_this_method": false}, "notes_on_the_results": {"notes": ["Neither spin has a gap at the Fermi level in HSE06.", "The remaining notes are on the crystal's structure and ground state.", "The magnetic order is undecided, since the lowest states are too close to rank with confidence. DFT often gives a metal weak moments that the real one lacks, so this one's may not be real."]}, "run_times": {"this_property": ["HSE06 single point with band energies (8 atoms, 72 k-points, bands at 9 k-points, spin-polarised): 2.3 min on 16 vCPUs (AMD EPYC)."]}}